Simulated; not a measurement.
{"formula": "PdN2Se", "space_group": "Cmcm", "property": "relaxed structure and formation energy", "method": {"name": "r²SCAN+rVV10", "program": "dft", "known_error": "On layered crystals in our tests, it missed measured formation enthalpies by 0.08 eV per atom and volumes by 1.9% on average. Its competing phases and elements may have used any of our builds. Put on one zero, their energies agreed within 0.13 meV per atom in nine of ten, but about one magnetic run in fifty ended in another state."}, "notes": ["A learned potential took the relaxation's first steps, and DFT finished it. No distortion of lower symmetry was looked for, except any that an order of spins or orbitals brings, so the crystal may be unstable against one.", "The hull is built from a list of measured and predicted phases of these elements, in the same method. Most of those were relaxed by a learned potential and then loosely by DFT, which in a few left the potential's cell as it was.", "In our tests the cohesive energies of 22 transition metals missed by 0.4 eV per atom on average, and a compound carries its elements' errors in proportion.", "Our list of phases has no other structure of this formula, so none was compared."], "caution": "Some of these results are doubtful; see the notes after them.", "structure": {"cell": {"a": 3.322, "b": 20.325, "c": 5.486}, "sites": [["Pd", "4a", 0, 0, 0], ["N", "8f", 0, 0.3044, 0.1503], ["Se", "4c", 0, 0.5619, 0.25]], "relaxed_in": "r²SCAN+rVV10", "before_relaxation": {"source": "a calculated one from the Alexandria database", "space_group": "C2/m", "cell": {"a": 23.714, "b": 3.369, "c": 5.577, "beta": 90.37}, "sites": [["Pd", "2a", 0, 0, 0], ["Pd", "2c", 0, 0, 0.5], ["N", "4i", 0.3058, 0, 0.1516], ["N", "4i", 0.3056, 0, 0.3513], ["Se", "4i", 0.4469, 0, 0.7485]]}}, "values": {"formation_energy_eV_per_atom": -0.094, "energy_above_hull_meV_per_atom": 118, "cohesive_energy_eV_per_atom": 4.28, "band_gap_eV": 0.0, "states_at_fermi_level_per_eV_per_atom": 0.16, "unenhanced_sommerfeld_coefficient_mJ_per_K2_per_mol_of_atoms": 0.37, "density_g_per_cm3": 3.83, "volume_Å3_per_atom": 23.15, "magnetic_order": "none", "dimensions_of_bonding": 2, "is_polar": false, "nearest_neighbours_Å": {"N–N": 1.09, "Pd–Se": 2.49}, "neighbours": {"Pd": "4 Se at 2.49 Å and 2 Pd at 2.74 Å", "N": "1 N at 1.09 Å", "Se": "4 Pd at 2.49 Å"}, "lowest_mixture_of_other_formulas": [{"formula": "N2", "space_group": "P4_2/mnm", "share_of_atoms": 0.5, "formation_energy_eV_per_atom": -0.047, "structure_is_from": "the Materials Project"}, {"formula": "PdSe", "space_group": "P4_2/m", "share_of_atoms": 0.5, "formation_energy_eV_per_atom": -0.378, "structure_is_from": "the Materials Project"}], "energy_above_that_mixture_meV_per_atom": 118}, "notes_on_the_results": {"notes": ["The states at the Fermi level are averaged over about 0.1 eV. Its bands overlap so little that this average may be what gives it most of them, so they and the Sommerfeld coefficient are only rough.", "In a separate calculation of its elastic constants at 0 K, a strain lowered the structure's energy, so it came out mechanically unstable. These values are for it undistorted.", "The crystal's relaxation began in space group C2/m with 8 atoms in the primitive cell, and ended within 0.03 Å of the higher symmetry of space group Cmcm.", "Through its 4 Se, Pd shares edges with 4 Pd, and corners with 4 Pd (Pd–Se–Pd 119°). That count leaves out N.", "The strongest bonds, judged by their lengths, form layers and separate N₂ groups, and the shortest contact between those is N–N at 3.22 Å. That joins two of one kind of part, and not parts of different kinds.", "The formation energy is relative to fcc Pd (ferromagnetic in r²SCAN+rVV10, unlike the real metal; the moments lower that metal by about 10 meV per Pd atom), N₂ molecules and trigonal Se.", "No lower state came from starting with parallel spins.", "It has no gap, as the valence and conduction bands overlap, by at least 0.17 eV.", "Its bands, in r²SCAN+rVV10, touch or overlap only slightly, and that functional can close a real gap."]}, "run_times": {"relaxation_and_ground_state": ["The learned potential PET-MAD, first guess at the structure, which DFT may not use (8 atoms): 21 s on 4 vCPUs (AMD EPYC).", "r²SCAN+rVV10 single point, 2 runs (8 atoms): 11 s (49 k-points, spin-polarised) and 14 s (225 k-points, light settings) on 4 vCPUs (AMD EPYC).", "r²SCAN+rVV10 single point, 3 runs (8 atoms): from 6 s to 10 s (both of those: 225 k-points, spin-polarised, light settings) on 16 vCPUs (AMD EPYC), summing to 23 s.", "r²SCAN+rVV10 relaxation, 5 runs (8 atoms): from 8 s (120 k-points, 2 steps) to 28 s (512 k-points, 7 steps) on 16 vCPUs (AMD EPYC), summing to 79 s.", "r²SCAN+rVV10 single point with band energies, 4 runs (8 atoms, 288 k-points): from 6 s (bands at 9 k-points) to 23 s (bands at 1,171 k-points) on 16 vCPUs (AMD EPYC), summing to 52 s.", "Together these used 44 vCPU-minutes."]}}